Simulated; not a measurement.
{"formula": "RbC2N7O6", "space_group": "P-1", "property": "band gap under pressure", "method": {"name": "r²SCAN, from cells of slightly less and more volume with the shape and atoms relaxed, at 0 K", "program": "dft", "known_error": "In our tests of r²SCAN on nine mostly stiff crystals without moments, the gap's dE/d ln V was on average 1.0 eV from the measured one and its dE/dP 7 meV per GPa, though a soft crystal's error per GPa can be many times that."}, "notes": ["The remaining notes are on the crystal's structure and ground state.", "The gap in r²SCAN is typically 20 to 30% too narrow, by our tests."], "structure": {"cell": {"a": 5.901, "b": 7.608, "c": 9.955, "alpha": 84.98, "beta": 78.24, "gamma": 88.39}, "sites": [["Rb", "2i", 0.2426, 0.2029, 0.3354], ["C", "2i", 0.3396, 0.2809, 0.777], ["C", "2i", 0.4822, 0.7035, 0.3492], ["N", "2i", 0.1633, 0.1384, 0.7654], ["N", "2i", 0.2077, 0.4527, 0.8146], ["N", "2i", 0.2155, 0.6206, 0.5138], ["N", "2i", 0.2684, 0.7845, 0.5288], ["N", "2i", 0.3468, 0.5657, 0.4001], ["N", "2i", 0.4369, 0.2158, 0.9087], ["N", "2i", 0.437, 0.8411, 0.4254], ["O", "2i", 0.0009, 0.5471, 0.1684], ["O", "2i", 0.0633, 0.1671, 0.671], ["O", "2i", 0.1421, 0.0122, 0.8497], ["O", "2i", 0.3265, 0.2592, 0.0173], ["O", "2i", 0.3307, 0.5728, 0.8265], ["O", "2i", 0.3898, 0.8742, 0.1108]], "relaxed_in": "r²SCAN", "starting_structure": "a measured one from the Crystallography Open Database"}, "values": {"gap_slope_with_pressure_meV_per_GPa": -151, "gap_slope_with_log_volume_eV": 1.6, "least_direct_gap_slope_with_log_volume_eV": 2.0, "hydrostatic_bulk_modulus_GPa": 10.6}, "ground_state": {"method": "r²SCAN", "program": "dft", "energy_above_hull_meV_per_atom": 732, "band_gap_eV": 2.61, "magnetic_order": "none"}, "notes_on_the_results": {"notes": ["With 2% less and more volume (steps of 0.02 in ln V), and the shape and atoms relaxed, the pressure changes by +0.23 and −0.19 GPa, which is a bulk modulus of 10.6 GPa. Each 1% of volume changes a by 0.48%, b by 0.27% and c by 0.28%, and the angles too.", "The r²SCAN gap changes by −32 meV when squeezed and by +32 meV when stretched, so dE/d ln V is 1.60 eV and dE/dP is −151.5 meV per GPa.", "The least direct gap changes by −39 meV when squeezed and by +41 meV when stretched, so its dE/d ln V is 2.00 eV and its dE/dP is −188.9 meV per GPa."]}, "run_times": {"this_property": ["r²SCAN relaxation in a fixed cell, 11 runs (32 atoms, 90 k-points): from 35 s (4 steps) to 94 s (10 steps) on 16 vCPUs (AMD EPYC), summing to 10 min.", "r²SCAN single point with band energies, 3 runs (32 atoms, 24 k-points, bands at 77 k-points): 15 to 20 s each on 16 vCPUs (AMD EPYC), summing to 54 s.", "Together these used 3.0 vCPU-hours."]}}